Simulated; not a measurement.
{"defect": "a vacancy of O", "place": "4.5 Å from the electrode's outer plane at interface 2, in the monoclinic HfO₂", "stack": "monoclinic HfO₂(010) between TiN(001) electrodes with 7.5 more O per nm²", "series": ["A vacancy of O (4-fold in the interior), in a stack of monoclinic HfO₂(010) between TiN(001) electrodes with 7.5 more O per nm², by its depth"], "model": "The clean cell has 304 atoms and an area of 107 Å², with sides of 10.6 and 10.7 Å. It repeats the electrode and the oxide with no vacuum, so it's a shorted capacitor with two interfaces, whose outer planes of metal are 21.9 Å apart. The electrode is 5 atomic planes of rock-salt TiN(001). It's strained by +2.5% and −3.0% in the plane, to fit the oxide, which has r²SCAN's lattice. The oxide has 8 O atoms beyond its formula for each interface. From interface 1 to 2, its planes of 8 cations have 16, 16, 16, 16, 16, 16, 16 and 16 O atoms before, between and after them. The learned potential PET-MAD annealed its faces from 2200 K, with springs that kept the electrode whole and the layers from mixing. r²SCAN took the lowest of 3 such stacks, tried 14 local disturbances on it (none of the last round lowered it by over 0.06 eV), and relaxed its atoms and period. It is one model, and a real interface has many structures.", "method": "Plane-wave PAW DFT, with waves that fade out about a cutoff of 510 eV and end at 561, a shifted 2×2×1 k-mesh and 0.2 eV of Gaussian smearing, extrapolated to none. The meta-GGA r²SCAN and the screened hybrid HSE06 each relaxed all the atoms, and the meta-GGA LAK is a single point on r²SCAN's structures. Each functional's last run had a search for lower electronic states, and a free spin unless a note says otherwise. A hybrid gives the oxide the widest gap of these, and is the least suited to the metal. The learned potential PET-MAD relaxed 11 starts at this site. r²SCAN relaxed 1 of the resulting forms and the unrelaxed site, and then the lowest with its ions moved as for a higher and a lower charge. HSE06 began from r²SCAN's lowest, from any near rival of another charge, from the unrelaxed site, and with those moves if a level lay near the Fermi level. Before r²SCAN's lowest form was chosen, another learned potential relaxed 64 distortions of the best so far, which gave no new form to try. The lattice is the clean stack's. Every formation energy includes r²SCAN's step to a 4×4×1 mesh, which is −0.07 eV. The oxide's band edges are its bulk's in the same functional, lined up by the potential at its inner atoms. The cell is neutral, so any charge on the defect comes from the electrodes, whose Fermi level sets it. Every value is for this cell's 9.4 × 10¹³ defects per cm², with no correction to a lone defect. Inside the oxide that density favours smaller charges, lowers a positive defect's levels and raises a negative one's. No value has vibrations or temperature.", "known_errors": "Against 10 measured barriers for electrons, in stacks with stoichiometric interfaces, HSE06 was 1.34 eV off on average (42% of their size), mostly too low. That failed our check, as it did no better between like cases than predicting no change. Against 8 measured barriers for electrons, in stacks with oxidised interfaces, HSE06 was 0.80 eV off on average (25% of their size), mostly too low. That failed our check, as it did no better between like cases than predicting no change. A defect's shift of the barrier had the measured sign in 9 of 9 cases in HSE06, as a median over sites, though 7 of those medians were under 0.1 eV. No formation energy or size of a shift was checked. Where this model's barriers differ from a real gate's, a defect inside the oxide can take another charge there, and its energy differs by about its charge times that. In r²SCAN, doubling the cell's area (at one k-point) lowered the formation energies of charged defects inside the oxide by 0.07 to 0.21 eV in HfO₂ (four cases, averaging 3.5% of their mean size) and by 0.4 to 0.5 eV in SiO₂ (three, 23%). It moved two in amorphous Al₂O₃ by −0.1 and +0.7 eV, the second of which had rebuilt the small cell's glass, and two at an interface by up to 0.06 eV. A harder search, from other random starts, agreed within 0.02 eV in 22 of 23 sampled cases, and lowered one O vacancy in a glass by 1.4 eV (23%). Both used only PET-MAD. Further starts from another learned potential lowered 5 of 50 cases by over 0.1 eV, by a median of 0.4 eV (19%) and up to 4.8, and the method says whether this case had those. No search annealed, so a lower form can still be missed, above all in a glass.", "notes": ["In HSE06 the bonding also changed over 5 Å from the defect (N5–Ti8 and N11–Ti15), which is particular to this model, and the bands' shifts include that dipole."], "conventions": "A formation energy exchanges atoms with O₂ molecules. Edges and peaks count from the Fermi level, and the near atoms' places from the defect, with z rising through the oxide from interface 1 to 2. The barrier runs from the Fermi level to the oxide's conduction edge, and HSE06's is for its own relaxed stack. The bands' shift fades towards a far electrode because the two are shorted. The barrier's shift follows that of the bands back to the nearer interface, and a positive one raises the electrode's effective work function. A peak is one in the density of Kohn–Sham states on the oxide's atoms near the defect, between −5 and +2.8 eV, and isn't a charge transition level. An orbital of both spins that lay wholly on those atoms would count as two states. The energy of moving this site's O atom elsewhere is the vacancy's formation energy plus that of the O in its new place, in a separate cell with r²SCAN's structure, so the two don't interact. A negative scavenging energy means that the electrode's interior would take it. An O that is added at the interface often takes another's site and pushes that one along it or into the oxide, so its energy depends on this model's structure.", "the_site_in_the_clean_stack_in_r²SCAN": [{"atom": "O264", "bonds_angstrom": ["Hf 2.12", "Hf 2.19", "Hf 2.23", "Hf 2.33"], "bader_charge": -1.38}], "formation_energy_eV": {"HSE06": 4.87, "LAK": 5.28, "r²SCAN": 5.1}, "scavenging_energies_eV": {"on an inner site of the electrode's N, which is pushed towards the interface or into it": {"HSE06": 4.3, "LAK": 4.7, "r²SCAN": 4.4}, "in a vacancy of N that the electrode already has": {"HSE06": 0.13, "LAK": 0.09, "r²SCAN": -0.09}}, "moving_its_O_to_the_nearer_interface_eV": {"HSE06": 2.6, "LAK": 3.02, "r²SCAN": 2.79}, "electron_barrier_of_the_clean_interface_eV": {"HSE06": 2.16, "LAK": 2.04, "r²SCAN": 1.93}, "shift_of_that_barrier_eV": {"HSE06": -0.58, "LAK": -0.62, "r²SCAN": -0.6}, "agreement_of_the_functionals": {"formation_energy": "the same sign in all, with a spread of 0.41 eV, or 8% of its mean size", "shift_of_the_barrier": "the same sign in all, with a spread of 0.04 eV, or 7% of its mean size"}, "relaxed_structure": {"HSE06": {"bonds_angstrom": {"Hf252": {"O248": 2.0, "O260": 2.01, "O236": 2.02, "O238": 2.12, "O268": 2.18, "O242": 2.2}, "Hf274": {"O282": 1.98, "O286": 2.02, "O270": 2.1, "O300": 2.13, "O257": 2.21, "O301": 2.23, "O268": 2.34}, "Hf280": {"O303": 1.9, "O301": 2.0, "O285": 2.03, "O272": 2.1, "O267": 2.13}, "Hf254": {"O270": 1.98, "O246": 1.99, "O267": 2.06, "O242": 2.08, "O237": 2.13, "O258": 2.18}}, "distances_across_the_vacancy_angstrom": {"Hf280–Hf254": {"now": 3.64, "clean": 3.38}, "Hf274–Hf280": {"now": 3.76, "clean": 3.46}, "Hf252–Hf274": {"now": 3.89, "clean": 3.48}, "Hf252–Hf254": {"now": 3.86, "clean": 3.52}, "Hf274–Hf254": {"now": 3.98, "clean": 3.55}, "Hf252–Hf280": {"now": 4.54, "clean": 4.09}}, "new_bonds_between_host_atoms_angstrom": {"N11–Ti23": 2.28, "N12–Ti23": 2.4}, "broken_bonds_angstrom": {"N5–Ti8": 2.82, "N11–Ti15": 2.9}, "largest_move_of_a_host_atom_angstrom": {"within 5 Å": 0.55, "beyond": 0.46}, "near_atoms_angstrom": {"O270": [0.24, 1.91, 0.23], "Hf252": [-1.46, -0.9, -1.62], "O242": [0.12, 0.45, -2.33], "Hf280": [1.67, -0.7, 1.66], "Hf254": [1.53, 1.52, -1.22], "O272": [1.04, -2.22, 0.37], "Hf274": [-1.4, 1.46, 1.47], "O301": [0.26, 0.41, 2.53], "O267": [2.58, 0.19, -0.05], "O268": [-2.58, 0.18, -0.09], "O260": [-1.55, -2.39, -0.27], "O286": [-2.24, -0.16, 2.32], "O236": [-0.38, -1.91, -2.99], "O247": [2.28, -1.85, -2.17], "Hf276": [-0.44, -3.47, 1.12], "O257": [-2.45, 2.74, 0.0], "O284": [-1.03, -2.35, 2.71], "O238": [-2.56, 0.55, -2.7], "O282": [-0.51, 2.96, 2.41], "O237": [2.79, 0.58, -2.66], "O258": [2.83, 2.79, -0.02], "O303": [1.88, -2.08, 2.95], "O285": [3.43, 0.01, 2.4], "O246": [1.53, 3.25, -2.2], "O248": [-3.05, -1.92, -2.27], "O300": [-2.96, 2.31, 2.64]}}, "r²SCAN": {"bonds_angstrom": {"Hf252": {"O248": 2.0, "O260": 2.0, "O236": 2.02, "O238": 2.12, "O268": 2.19, "O242": 2.2}, "Hf274": {"O282": 1.98, "O286": 2.03, "O270": 2.1, "O300": 2.14, "O301": 2.19, "O257": 2.2, "O268": 2.3}, "Hf280": {"O303": 1.91, "O301": 1.99, "O285": 2.03, "O272": 2.1, "O267": 2.13}, "Hf254": {"O270": 1.98, "O246": 1.98, "O267": 2.07, "O242": 2.08, "O237": 2.13, "O258": 2.18}}, "distances_across_the_vacancy_angstrom": {"Hf280–Hf254": {"now": 3.61, "clean": 3.37}, "Hf274–Hf280": {"now": 3.71, "clean": 3.46}, "Hf252–Hf274": {"now": 3.83, "clean": 3.48}, "Hf252–Hf254": {"now": 3.86, "clean": 3.52}, "Hf274–Hf254": {"now": 3.98, "clean": 3.55}, "Hf252–Hf280": {"now": 4.47, "clean": 4.07}}, "new_bonds_between_host_atoms_angstrom": {"N11–Ti23": 2.41, "N12–Ti23": 2.37}, "largest_move_of_a_host_atom_angstrom": {"within 5 Å": 0.58, "beyond": 0.25}}}, "other_minima_without_the_electronic_search": {"HSE06": [{"eV_higher": 0.05}]}, "electrons": {"HSE06": {"oxide_edges_nearest_the_defect_in_the_clean_stack_eV": {"valence": -3.52, "conduction": 2.16}, "those_edges_as_the_layer_of_defects_shifts_them_eV": {"valence": -3.87, "conduction": 1.81}, "peaks_that_it_adds_in_that_gap": [{"eV": -3.7, "state": "filled", "states_on_the_near_atoms": 1.0, "mostly_on": ["O284", "O286", "O301"]}], "bader_electrons_gained_by_the_electrode": 0.77, "bader_charges": {"Hf252": 2.73, "Hf274": 2.75, "Hf280": 2.69, "Hf254": 2.74}, "their_changes_from_the_clean_stack": {"Hf252": -0.04, "Hf274": -0.04, "Hf280": -0.05, "Hf254": -0.02}, "spin_on_the_near_atoms_muB": 0.0, "shift_of_the_oxide's_bands_eV_by_distance_from_that_interface": {"5 Å": -0.35, "9 Å": -0.38, "12 Å": -0.31, "15 Å": -0.22, "18 Å": -0.14}}, "LAK": {"oxide_edges_nearest_the_defect_in_the_clean_stack_eV": {"valence": -2.76, "conduction": 2.04}, "those_edges_as_the_layer_of_defects_shifts_them_eV": {"valence": -3.12, "conduction": 1.68}, "peaks_that_it_adds_in_that_gap": [{"eV": 1.48, "state": "empty", "states_on_the_near_atoms": 1.4, "mostly_on": ["Hf252", "O270", "Hf274"]}], "bader_electrons_gained_by_the_electrode": 0.79, "bader_charges": {"Hf252": 2.73, "Hf274": 2.76, "Hf280": 2.69, "Hf254": 2.75}, "their_changes_from_the_clean_stack": {"Hf252": -0.05, "Hf274": -0.04, "Hf280": -0.06, "Hf254": -0.02}, "spin_on_the_near_atoms_muB": 0.0, "shift_of_the_oxide's_bands_eV_by_distance_from_that_interface": {"5 Å": -0.38, "9 Å": -0.4, "12 Å": -0.32, "15 Å": -0.21, "18 Å": -0.13}}, "r²SCAN": {"oxide_edges_nearest_the_defect_in_the_clean_stack_eV": {"valence": -2.65, "conduction": 1.93}, "those_edges_as_the_layer_of_defects_shifts_them_eV": {"valence": -3.0, "conduction": 1.59}, "peaks_that_it_adds_in_that_gap": [{"eV": 1.53, "state": "empty", "states_on_the_near_atoms": 1.3, "mostly_on": ["Hf252", "Hf274", "O270"]}], "bader_electrons_gained_by_the_electrode": 0.76, "bader_charges": {"Hf252": 2.68, "Hf274": 2.71, "Hf280": 2.64, "Hf254": 2.69}, "their_changes_from_the_clean_stack": {"Hf252": -0.05, "Hf274": -0.04, "Hf280": -0.06, "Hf254": -0.02}, "spin_on_the_near_atoms_muB": 0.0, "shift_of_the_oxide's_bands_eV_by_distance_from_that_interface": {"5 Å": -0.36, "9 Å": -0.38, "12 Å": -0.3, "15 Å": -0.21, "18 Å": -0.12}}}, "run_times": ["search of the defect's forms with the learned potential PET-MAD, 5 runs (303 to 305 atoms): 111 to 562 s each on 16 vCPUs (AMD EPYC, Intel Xeon).", "relaxation with r²SCAN, 21 runs (303 to 305 atoms): 142 to 1,353 s each on 16 vCPUs (AMD EPYC, AMD EPYC 9755, Intel Xeon).", "single point with r²SCAN, 12 runs (303 to 305 atoms): 286 to 1,800 s each on 32 vCPUs (AMD EPYC, AMD EPYC 9755, Intel Xeon).", "relaxation with r²SCAN, 4 runs (303 atoms): 1,334 to 2,097 s each on 32 vCPUs (AMD EPYC 9755, Intel Xeon).", "relaxations with a learned potential, and not DFT, 5 runs (303 to 305 atoms): 11 to 17 s each on one shared H100.", "single point with HSE06, 6 runs (303 to 305 atoms): 528 to 1,421 s each on one H200.", "relaxation with HSE06 (304 atoms): 57 s on one H200.", "relaxation with HSE06 (303 atoms): 3,670 s on 60 vCPUs (AMD EPYC).", "run in the DFT code that needed a larger machine (303 atoms): 1,541 s on 60 vCPUs (Intel Xeon).", "relaxation with HSE06, 2 runs (303 to 304 atoms): 42 to 256 s each on one H100.", "single point with HSE06 (303 atoms): 240 s on one H100.", "single point with LAK, 6 runs (303 to 305 atoms): 719 to 1,869 s each on 32 vCPUs (AMD EPYC, AMD EPYC 9755).", "survey of an interstitial's places with the learned potential PET-MAD, 2 runs (305 atoms): 151 to 242 s each on 16 vCPUs (Intel Xeon).", "single point with PBEsol, 5 runs (303 to 305 atoms): 434 to 778 s each on 32 vCPUs (AMD EPYC, Intel Xeon)."]}